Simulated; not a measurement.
{"formula": "Sc2Se3", "space_group": "Fddd", "property": "surface energy and band edges", "of": {"face": "(0 1 0)", "termination": "Sc2Se3, with Sc2Se3 at 2.72 Å beneath it as cut"}, "method": {"name": "r²SCAN on a slab, with HSE06 for the band edges that are marked so", "program": "dft", "known_error": "In our tests on ten faces, ionisation energies were on average 0.4 eV off in HSE06 and 0.8 in r²SCAN, and up to 1.1 and 1.7 too low (MgO), and seven faces' affinities 0.3 and 0.4 eV off on average, and up to 0.9 and 1.2; the surface energy is untested."}, "notes": ["The cut breaks 9.0 Sc–Se (2.69 to 2.72 Å) bonds per nm², for the two new faces together.", "The slab is bare and stoichiometric. A learned potential (PET-OMat) chose its cut and starting positions, from which r²SCAN relaxed it, with its middle held. A reconstruction may have been missed."], "values": {"surface_energy_J_per_m2": 0.48, "ionisation_energy_eV": 5.49, "electron_affinity_eV": 4.51, "ionisation_energy_hse06_eV": 5.71, "electron_affinity_hse06_eV": 4.26, "gap_at_face_eV": 0.98, "tensile_surface_stress_averaged_over_directions_N_per_m": 0.9, "outer_atoms_move_out_from_slab_middle_A": {"Se": {"least": -0.01, "greatest": 0.34}, "Sc": -0.16}}, "structure": {"origin_choice": 2, "cell": {"a": 7.724, "b": 10.882, "c": 23.079}, "sites": [["Sc", "16g", 0.125, 0.125, 0.042], ["Sc", "16g", 0.125, 0.125, 0.3762], ["Se", "16e", 0.3703, 0.125, 0.125], ["Se", "32h", 0.1199, 0.3722, 0.2066]], "relaxed_in": "r²SCAN", "starting_structure": "a calculated one from the Materials Project", "slab": {"atoms": 60, "thickness_A": 16.3, "surface_cell": {"a": 7.72, "b": 12.17, "gamma": 108.5}}}, "ground_state": {"method": "r²SCAN", "program": "dft", "energy_above_hull_meV_per_atom": 0, "magnetic_order": "none"}, "notes_on_the_results": {"notes": ["The remaining notes are on the crystal's structure and ground state.", "At its size, the gap in r²SCAN is typically 20 to 40% too narrow, by our tests, and can be under half the real one."]}, "run_times": {"this_property": ["The learned potential PET-OMat, first guess at the structure, which DFT may not use (20 atoms): 8 s on 4 vCPUs (Intel Xeon).", "The learned potential PET-OMat, screening and relaxations of candidate slabs, 3 runs (at most 128 atoms): from 32 s (1 face) to 4.8 min (15 faces) on 16 vCPUs (Intel Xeon), summing to 6.5 min.", "r²SCAN relaxation in a fixed cell, 6 runs (cell with vacuum): from 30 s (20 atoms, 16 k-points, 3 steps) to 20 min (120 atoms, 6 k-points, 4 steps) on 16 vCPUs, summing to 47 min.", "r²SCAN single point, 9 runs: from 14 s (20 atoms, 25 k-points, cell with vacuum) to 4.9 min (120 atoms, 6 k-points, cell with vacuum) on 16 vCPUs (AMD EPYC), summing to 15 min.", "r²SCAN single point, 3 runs (20 atoms): from 43 s (75 k-points) to 77 s (84 k-points) on 4 vCPUs (Intel Xeon), summing to 2.9 min.", "r²SCAN single point with band energies, 3 runs (cell with vacuum): from 65 s (40 atoms, 25 k-points, bands at 20 k-points) to 27 min (120 atoms, 6 k-points, bands at 12 k-points) on 16 vCPUs, summing to 34 min.", "r²SCAN single point with band energies, 2 runs (20 atoms, bands at 1 k-point): 32 s (32 k-points) and 37 s (63 k-points) on 4 vCPUs (Intel Xeon).", "HSE06 single point, 2 runs: 85 s (20 atoms, 32 k-points) and 25 min (80 atoms, 2 k-points, cell with vacuum) on 32 vCPUs (AMD EPYC).", "HSE06 single point, 2 runs (cell with vacuum): 4.8 min (20 atoms, 9 k-points) and 17 min (40 atoms, 6 k-points) on 16 vCPUs.", "Together these used 47 vCPU-hours.", "These runs were for 3 cuts of its faces together."]}}